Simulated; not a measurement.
{"formula": "Pb2OsO5", "space_group": "Immm", "property": "Mössbauer parameters", "of": {"nucleus": "189Os"}, "method": {"name": "r²SCAN", "program": "dft", "known_error": "These runs use the DFT code's usual PAW data, as the ground state did."}, "notes": ["The parameters are for atoms at rest. Velocities are for the γ ray of 36.2 keV. The coupling is eQVzz, for the ground level's tabulated quadrupole moment Q of +860 mb (Stone, IAEA, INDC(NDS)-0833, 2021).", "The hyperfine field rests on the calculated magnetic order, leaves out its orbital and dipolar parts, which can be as large, and isn't given as a value. It has hardly been tested at this nucleus, and may be several times off.", "The isomer shift is against a source of ¹⁸⁹Ir, from the density at the nucleus by a straight line that is fitted to the measured shifts of 5 sites. So few sites, none of them in an alloy, make the known error itself unsure, and three of them are complex ions, which we calculated in salts of our own choice. We haven't compared this nucleus's calculated couplings with measured ones.", "Spin–orbit coupling is left out, which can move the gradients at and beside Pb and Os. In our tests it moved some heavy elements' by next to nothing, and Bi's in Bi₂Se₃ by over half.", "The gradients are those of the magnetic state, whose order, uneven filling of the orbitals or slight distortion can give a site a gradient or an asymmetry that the structure's symmetry forbids.", "The gradient at Os depends on how its open d shell is filled, which spin–orbit coupling, left out here, can change. In our tests on four salts of Fe with nearly degenerate d orbitals, the splittings were mostly 1.6 to 3 times too large.", "The remaining notes are on the crystal's structure and ground state.", "Without a U, r²SCAN can turn an insulating oxide or halide with moments into a metal.", "The magnetic orders were compared without spin–orbit coupling, which is strong on Os, and can change which is lowest.", "r²SCAN can give a metal moments that are too large, or that the real one lacks, and can choose the wrong order."], "structure": {"cell": {"a": 3.818, "b": 5.825, "c": 10.287}, "sites": [["Pb", "4i", 0, 0, 0.331], ["Os", "2a", 0, 0, 0], ["O", "2b", 0, 0.5, 0.5], ["O", "8l", 0, 0.227, 0.1369]], "relaxed_in": "r²SCAN", "starting_structure": "a guess, made by putting other elements into another crystal's structure, and relaxing or resizing it with learned potentials"}, "values": {"sites": {"Os": {"isomer_shift_mm_per_s": -0.4, "quadrupole_coupling_mm_per_s": 4.82, "Vzz_1e21_V_per_m2": 6.77, "asymmetry": 0.69, "Vzz_axis": "at 16° to its shortest bond (to O)", "contact_hyperfine_field_T": null}}}, "ground_state": {"method": "r²SCAN", "program": "dft", "energy_above_hull_meV_per_atom": 0, "magnetic_order": "antiferromagnetic"}, "notes_on_the_results": {"notes": ["At Os the calculation gives a contact hyperfine field of size 47.5 T.", "By Löwdin's projections in the DFT code, Os's d orbitals hold 5.70 electrons, and dxy + dx²−y² − (dxz + dyz)/2 − dz² is −0.02, with z along the axis of Vzz. These counts move charge from anions to cations, so they compare only between sites with like neighbours, and to about 0.03 electron. A positive imbalance makes Vzz more positive, but uneven p orbitals, which aren't counted, often outweigh it."]}, "run_times": {"this_property": ["r²SCAN single point with electric field gradients (16 atoms, 900 k-points, spin-polarised): 93 s on 16 vCPUs (Intel Xeon).", "r²SCAN single point with electric field gradients on a coarser k-mesh as a check (16 atoms, 448 k-points, spin-polarised): 66 s on 16 vCPUs (Intel Xeon).", "r²SCAN single point (16 atoms, 448 k-points, spin-polarised): 37 s on 16 vCPUs (Intel Xeon).", "Together these used 52 vCPU-minutes."]}}